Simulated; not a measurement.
{"formula": "Fe2Al3", "space_group": "I4/mmm", "property": "orbital make-up of the electronic states", "method": {"name": "r²SCAN, with Löwdin's projections of the states", "program": "our DFT code", "known_error": "In our tests on 61 crystals, our DFT code and VASP agreed within 0.05 eV on a centre and 1 point on a share nine times in ten, but another choice of orbitals often changes a share by 10 to 60% of itself, and typically moves a centre by 0.1 eV, or by 0.3 for an early metal's d and 0.7 for a metal's p."}, "notes": ["Our DFT code projects the states on free atoms' orbitals, made orthogonal by Löwdin's method, and our own script averages over energy, so counts and shares are approximate.", "A shell's centre is the mean energy of the middle 80% of its filled states, over all its element's atoms, and its marks are the means around their 10% and 90% points. Its count includes its share of the bonds, so a formally empty shell has one too.", "Energies are from the Fermi level, and states are counted down to −12 eV, or −17 for Al 3p. A shell may have gaps between its marks, so its centre is a mean and needn't be a level. Weight in a distant band can pull a mark far out, and the centre too.", "Densities of states are of both spins, and are converged to about 5%, except beside narrow peaks and in dips. Those at the Fermi level are averaged over about 0.1 eV, so beside a steep edge they take in its tail.", "The rest of the states lies in shells that aren't named, such as most elements' outer s, or in no orbital, as between the atoms. Most metals' empty p shells aren't projected on, so their neighbours' counts and shares take in part of that weight.", "The remaining notes are on the crystal's structure and ground state.", "r²SCAN puts the magnetic metals Cr, Fe and Co too low in energy beside many of their compounds, so one that has been made can seem unstable, most of all where that element is among its competing phases.", "r²SCAN can give a metal moments that are too large, or that the real one lacks, and can choose the wrong order."], "values": {"filled_shells": {"Fe 3d": {"electrons_per_atom": 7.1, "centre_eV": -1.53, "lower_mark_eV": -3.6, "upper_mark_eV": -0.3}, "Al 3p": {"electrons_per_atom": 2.3, "centre_eV": -4.01, "lower_mark_eV": -8.2, "upper_mark_eV": -1.0}}, "states_at_the_fermi_level_per_eV_per_atom": 0.54, "mean_states_per_eV_per_atom_in_ranges_from_the_fermi_level": {"−1.5 to 0 eV": 1.17, "−0.3 to 0 eV": 0.98, "0 to 0.3 eV": 0.41, "0 to 1.5 eV": 0.36}, "shares_at_the_fermi_level_percent": {"Fe 3d": 72, "Al 3p": 19, "the rest": 8}, "states_at_the_fermi_level_per_eV_per_atom_of_its_element": {"Fe 3d": 0.98, "Al 3p": 0.17}}, "structure": {"cell": {"a": 2.956, "c": 14.215}, "sites": [["Fe", "4e", 0, 0, 0.3987], ["Al", "2a", 0, 0, 0], ["Al", "4e", 0, 0, 0.1894]], "relaxed_in": "r²SCAN", "starting_structure": "a calculated one from the Alexandria database"}, "ground_state": {"method": "r²SCAN", "program": "our DFT code", "energy_above_hull_meV_per_atom": 56, "magnetic_order": "antiferromagnetic"}, "notes_on_the_results": {"notes": ["Within 1.5 eV of the Fermi level the density of states, per eV and atom and averaged over about 0.1 eV, is highest (1.75) at −0.40 eV. It stays above half of that from −0.88 to −0.12 eV. Within 1.5 eV of the Fermi level it is lowest (0.011) at +0.90 eV."]}, "run_times": {"this_property": ["Our DFT code, r²SCAN single point with density of states (10 atoms, 9×9×9 k-mesh, 16×16×16 k-mesh for the density of states, spin-polarised): 38 s on 16 vCPUs (AMD EPYC)."]}}